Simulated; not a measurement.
{"formula": "Y4IrAl3", "space_group": "Pmm2", "property": "Mössbauer parameters", "of": {"nucleus": "193Ir"}, "method": {"name": "r²SCAN", "program": "dft", "known_error": "These runs use the DFT code's usual PAW data, as the ground state did."}, "notes": ["The hyperfine field rests on the calculated magnetic order, leaves out its orbital and dipolar parts, which can be as large, and isn't given as a value. It has hardly been tested at this nucleus, and may be several times off.", "Spin–orbit coupling is left out, which can move the gradients at and beside Ir. In our tests it moved some heavy elements' by next to nothing, and Bi's in Bi₂Se₃ by over half.", "The gradients are those of the magnetic state, whose order, uneven filling of the orbitals or slight distortion can give a site a gradient or an asymmetry that the structure's symmetry forbids."], "caution": "The crystal's structure or ground state is in some doubt; see the notes after the results.", "structure": {"cell": {"a": 3.934, "b": 4.379, "c": 11.147}, "sites": [["Y", "1a", 0, 0, 0], ["Y", "1b", 0, 0.5, 0.319], ["Y", "1c", 0.5, 0, 0.5348], ["Y", "1d", 0.5, 0.5, 0.8049], ["Ir", "1a", 0, 0, 0.7279], ["Al", "1b", 0, 0.5, 0.6012], ["Al", "1c", 0.5, 0, 0.2323], ["Al", "1d", 0.5, 0.5, 0.0947]], "relaxed_in": "r²SCAN", "starting_structure": "a calculated one from the Alexandria database"}, "values": {"sites": {"Ir": {"isomer_shift_mm_per_s": 1.79, "quadrupole_splitting_mm_per_s": 3.82, "Vzz_1e21_V_per_m2": 22.6, "asymmetry": 0.78, "Vzz_axis": "along a", "contact_hyperfine_field_T": null}}}, "ground_state": {"method": "r²SCAN", "program": "dft", "energy_above_hull_meV_per_atom": 68, "magnetic_order": "ferromagnetic", "kind_of_order_is_decided_in_this_method": false}, "notes_on_the_results": {"notes": ["The parameters are for atoms at rest. Velocities are for the γ ray of 73 keV. The splitting has the sign of eQVzz, for the ground level's tabulated quadrupole moment Q of +751 mb (Stone, IAEA, INDC(NDS)-0833, 2021).", "At Ir the calculation gives a contact hyperfine field of −4.2 T, counted as positive along the crystal's net spin moment.", "By Löwdin's projections in the DFT code, Ir's d orbitals hold 8.14 electrons, and dxy + dx²−y² − (dxz + dyz)/2 − dz² is −0.10, with z along the axis of Vzz. These counts move charge from anions to cations, so they compare only between sites with like neighbours, and to about 0.03 electron. A positive imbalance makes Vzz more positive, but uneven p orbitals, which aren't counted, often outweigh it.", "The isomer shift is against Ir metal, from the density at the nucleus by a straight line that is fitted to the measured shifts of 7 sites. So few sites make the known error itself unsure, and five of them are complex ions, which we calculated in salts of our own choice.", "The remaining notes are on the crystal's structure and ground state.", "The magnetic order is undecided, since a rougher run with opposed spins, which are slight within the atomic spheres, ended near or below parallel spins and wasn't followed up. DFT often gives a metal weak moments that the real one lacks, so this one's may not be real."]}, "run_times": {"this_property": ["r²SCAN single point with electric field gradients (8 atoms, 2,100 k-points, spin-polarised): 6.2 min on 16 vCPUs (Intel Xeon).", "r²SCAN single point with electric field gradients on a coarser k-mesh as a check (8 atoms, 968 k-points, spin-polarised): 11 min on 4 vCPUs (Intel Xeon).", "r²SCAN single point (8 atoms, 432 k-points, spin-polarised): 34 s on 16 vCPUs (AMD EPYC).", "Together these used 2.5 vCPU-hours."]}}